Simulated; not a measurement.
{"defect": "a vacancy of O", "place": "2.3 Å into the amorphous SiO₂ from interface 2, the C face, (000-1), of 4H-SiC under SiO₂", "stack": "SiO₂ on the polar faces of 4H-SiC (model 3)", "series": ["the O vacancy in a stack of SiO₂ on the polar faces of 4H-SiC (model 3), by its depth at interface 2, the C face, (000-1), of 4H-SiC under SiO₂"], "model": "The clean cell has 280 atoms and is 11.1 × 11.1 Å in the plane. It repeats 15 Å of 4H-SiC and 12 Å of amorphous SiO₂, with no vacuum. In the plane the 4H-SiC has r²SCAN's lattice constant (a = 3.078 Å). The film is one small, fully bonded network of about 2.2 g/cm³, which stands in for the glass. Interface 1 has 11 Si–O bonds to the film, with one C adatom on a hollow between three Si (the H3 site). Interface 2 has six C–Si and three C–O bonds to the film. The cell is one of 48 networks that were annealed by switching bonds under a model of springs, with eight H atoms on chosen sorts of site. The learned potential PET-MAD relaxed the lowest, and r²SCAN chose among eight for a low energy, a clean gap, a small field in the channel and a usual density. The cell was aged until 47 anneals and pushes with PET-MAD proposed nothing that r²SCAN put 0.01 eV lower. r²SCAN then relaxed its atoms and its period. A real interface has many local structures, and this is only one.", "method": "Plane-wave PAW DFT in our DFT code, with waves that fade out about a cutoff of 510 eV and end at 561, the one k-point (¼, ¼, ¼) and 0.01 eV of Gaussian smearing. The meta-GGA r²SCAN and the screened hybrid HSE06 each relaxed all the atoms, at a fixed lattice. The learned potential PET-MAD, which knows no charge, relaxed 48 starts near this site and proposed 12 forms. Rough neutral single points, and then the relaxed states' orbitals, suggested which charges could be stable with the Fermi level between about -1.6 and 4.7 eV on HSE06's scale below. No charge past ±4 was tried, nor past ±2 in a cell that differs from the clean one only by an O atom or an added H. r²SCAN relaxed the likeliest forms, and some that were built by rule, with the charge +2, +1 or 0. In each charge that it held, it also relaxed any new form among the lowest two that another learned potential found from those forms and 32 or more distortions. That search had two rounds, whose starts and forms are counted together, repeats included. The second had more and other distortions, and handed up to twice as many forms to r²SCAN. HSE06 relaxed the lowest of them and further starts, with the charge +2, +1 or 0. Each charge's lowest state was then solved again, in every functional, with a free spin and a search for lower electronic states. A charge counts only if it stays at the defect. Its periodic images are removed by this study's own solution of Komsa and Pasquarello's model, with a Gaussian charge and a fitted dipole between layers of calculated permittivity, lined up at the far atoms. As a check, HSE06 relaxed each state again in a cell of twice the area, without that search. A layer's band edges are calculated apart, in the same functional on a k-mesh, and lined up by the potential at its inner atoms. They are the bulk material's, and lack a thin layer's confinement, though a monolayer's are those of the lone sheet. A crystal's have r²SCAN's shift from spin–orbit coupling, which nothing else has, and a glass's lie in the tails of its bands. No energy has vibrations or temperature.", "known_errors": "Against 10 measured levels of dangling bonds at Si and SiC under SiO₂, HSE06 was 0.58 eV off on average (28% of the gap). That failed our check, as it did no better between like cases than predicting no change. On Si its +1/0 levels were on average 0.31 eV too low (28%), and its 0/−1 levels 0.13 eV too high (12%). On SiC those of a C adatom over a second-layer C, which may not be the measured centre, were 2.01 eV too high (62%). On the hollow site, which was tried afterwards, its +1/0 level was 0.43 eV too low (13%), and its 0/−1 level 0.92 eV too high (28%). Against 46 measured levels of main-group defects in bulk crystals, placed in the middle of such stacks' channels, HSE06 gave a value for 43, and was 0.13 eV off on average (7% of the gap). That missed our marks, but beat predicting no change between like cases. Against 24 measured levels of transition metals placed likewise, HSE06 was 0.18 eV off on average (13% of the gap). That passed our check. Against 9 measured levels in insulators, which are less surely assigned, HSE06 gave a value for 7, and was 0.54 eV off on average (8% of the insulator's calculated gap), mostly too low. That missed our marks, but beat predicting no change between like cases. Against 36 measured valence offsets at insulators, HSE06 was 0.73 eV off on average (36% of their size), mostly too low. That missed our marks, but beat predicting no change between like cases. HSE06's isotropic hyperfine couplings were a median of 22% from 9 measured ones. That missed our marks, but beat predicting no change between like cases. This stack's HSE06 barrier for holes from 4H-SiC into amorphous SiO₂, at its (0001) face, is 0.30 eV (11%) under the median of 4 laboratories' measurements, which span 1.1 eV. This stack's HSE06 barrier for electrons from the valence edge of 4H-SiC into amorphous SiO₂, at its (0001) face, is 1.05 eV (18%) under one laboratory's measurement. A 4×4 k-mesh moved r²SCAN's formation energies of seven defects by up to 0.03 eV (about 1%) in a stack on Si that is 12 Å wide, and a Si vacancy's by 0.18 eV (about 5%) in one of 11 Å. The search for forms had one round unless the method says two, and it can miss a lower one, above all in a glass. After one round, a harder search put some charge over 0.1 eV lower in r²SCAN in 18 of 70 random defects, by 0.55 eV on average (19% of those formation energies) and up to 1.3. After two, a third round did so in 8 of 50 others, by 0.47 eV on average (23% of those formation energies) and up to 1.0. A state with fewer than two unpaired electrons had our DFT code's light search for lower electronic states, and its standard one lowered none of 180 such states. In 139 defects, VASP's r²SCAN levels on the same structures differed by 0.02 eV on average (0.8% of the first layer's HSE06 gap).", "notes": ["The defect may have further levels in its own layer's wider gap, since a charge whose orbital lies in the bands of 4H-SiC can't be kept on it here.", "At a level outside the gap of 4H-SiC, one of the two charges would in time give its carrier to those bands. It stays at the defect here, since this thin cell's gap is wider or its own atoms hold it."], "conventions": "Edges, levels and orbitals count from each functional's own valence edge of 4H-SiC, where that layer comes nearest to the defect. A formation energy has the Fermi level there, and exchanges atoms with O₂ molecules. Atoms keep their numbers in the clean stack. The near atoms' places count from the defect's centre, with z across the layers. Each is at its periodic image nearest that, so a bond may cross the cell's edge. An IAO charge is an atom's charge in our DFT code's intrinsic atomic orbitals. A distortion includes any shift of whole layers against each other, which so small a cell can exaggerate.", "the_site_in_the_clean_stack_in_HSE06": {"atoms": [{"atom": "O258", "bonds_angstrom": ["Si 1.605", "Si 1.614"], "bond_angles_degrees": [132.0], "iao_charge": -0.89}], "distances_between_its_neighbours_angstrom": [2.94]}, "band_edges_eV": {"HSE06": {"4H-SiC": {"valence": 0.0, "conduction": 3.13}, "amorphous SiO₂": {"valence": -2.57, "conduction": 4.9}}, "HISS": {"4H-SiC": {"valence": 0.0, "conduction": 3.67}, "amorphous SiO₂": {"valence": -2.94, "conduction": 5.61}}, "TASK": {"4H-SiC": {"valence": 0.0, "conduction": 2.96}, "amorphous SiO₂": {"valence": -2.36, "conduction": 6.14}}, "r²SCAN": {"4H-SiC": {"valence": 0.0, "conduction": 2.6}, "amorphous SiO₂": {"valence": -2.15, "conduction": 4.21}}, "G₀W₀ from HSE06, in the bulk crystal, on HSE06's scale, with no like correction to the defect's levels": {"known_error": "G₀W₀'s edges aren't shown to be better than the hybrids'. It has no vertex terms or vibrations, its gap of Si is 1.41 eV, or 26% over the 1.12 measured at room temperature, and a start from r²SCAN made seven crystals' gaps 6 to 15% narrower.", "4H-SiC": {"valence": -0.68, "conduction": 3.01}}}, "lowest held charges as the Fermi level rises through the gap of 4H-SiC": {"HSE06": ["0"], "HISS": ["0"], "TASK": ["0"], "r²SCAN": ["0"]}, "charge_transition_levels": [{"charges": "+2/+1", "eV": {"HSE06": 0.1, "HISS": 0.26, "TASK": -0.19, "r²SCAN": -0.32}, "against 4H-SiC": {"in the gap": ["HSE06", "HISS"], "under the valence edge": ["TASK", "r²SCAN"]}, "in_HSE06": {"both_charges_can_be_the_lowest": false, "mass_weighted_distortion_angstrom_root_u": 1.8, "from the edges of 4H-SiC, eV": {"over_valence": 0.1, "under_conduction": 3.04}, "from the edges of amorphous SiO₂, eV": {"over_valence": 2.67, "under_conduction": 4.8}, "at the fixed atoms of charge +2": {"vertical_level_eV": 1.36, "relaxation_energy_eV": 1.26}, "eV in a cell of twice the area": 0.02}}, {"charges": "+2/0", "eV": {"HSE06": -0.3, "HISS": -0.07, "TASK": -0.69, "r²SCAN": -0.71}, "against 4H-SiC": {"under the valence edge": ["HSE06", "HISS", "TASK", "r²SCAN"]}, "in_HSE06": {"both_charges_can_be_the_lowest": true, "mass_weighted_distortion_angstrom_root_u": 9.2, "note": "The two charges differ in their bonds, so the distortion and any relaxation energy include that rebonding, which may have a barrier.", "from the edges of 4H-SiC, eV": {"over_valence": -0.3, "under_conduction": 3.44}, "from the edges of amorphous SiO₂, eV": {"over_valence": 2.27, "under_conduction": 5.2}, "eV in a cell of twice the area": -0.35}}, {"charges": "+1/0", "eV": {"HSE06": -0.71, "HISS": -0.39, "TASK": -1.2, "r²SCAN": -1.11}, "against 4H-SiC": {"under the valence edge": ["HSE06", "HISS", "TASK", "r²SCAN"]}, "in_HSE06": {"both_charges_can_be_the_lowest": false, "note": "The two charges differ in their bonds, so the distortion and any relaxation energy include that rebonding, which may have a barrier.", "from the edges of 4H-SiC, eV": {"over_valence": -0.71, "under_conduction": 3.84}, "from the edges of amorphous SiO₂, eV": {"over_valence": 1.87, "under_conduction": 5.61}, "at the fixed atoms of charge +1": {"vertical_level_eV": 2.75, "relaxation_energy_eV": 3.46}, "eV in a cell of twice the area": -0.73}}], "U = E(q+1) + E(q−1) − 2E(q), in eV, by q": {"+1": {"HSE06": -0.8, "HISS": -0.65, "TASK": -1.01, "r²SCAN": -0.79}}, "charge_states": [{"charge": "+2", "formation_energy_eV": {"HSE06": 5.91, "HISS": 5.85, "r²SCAN": 6.86}, "in_HSE06": {"net_spin_moment_mu_B": 0, "atoms": [{"atom": "Si197", "bonds_angstrom": {"O235": 1.616, "O255": 1.62, "C1": 1.812, "Si16": 2.311}, "bond_angles_degrees": [54.8, 86.4, 87.5, 112.0, 114.9, 115.3], "iao_charge": 1.59, "iao_charge_in_the_clean_stack": 1.64}, {"atom": "Si200", "bonds_angstrom": {"O237": 1.578, "O251": 1.592, "O252": 1.629, "O241": 1.739}, "bond_angles_degrees": [88.3, 107.5, 111.2, 112.9, 116.2, 118.4], "iao_charge": 1.83, "iao_charge_in_the_clean_stack": 1.84}], "distances_across_the_defect_angstrom": {"Si197–Si200": 4.1}, "new_bonds_angstrom": {"Si200–O241": 1.74}, "largest_move_of_a_host_atom_angstrom": {"within 5 Å": 1.03, "beyond": 0.26}, "localised_orbitals": [{"eV": 0.98, "spin": "both", "filling": 0.0, "share_on_the_near_atoms": 0.85, "largest_shares": {"Si197": 0.51, "C1": 0.1}}], "included_correction_for_periodic_images_eV": 0.57, "near_atoms_angstrom": {"Si197": [0.55, 0.66, 1.69], "O255": [1.79, -0.37, 1.58], "O252": [-1.18, 0.62, -2.05], "O251": [-2.42, 0.77, 0.33], "Si200": [-2.4, 0.09, -1.11], "O235": [1.01, 2.2, 1.57], "C1": [-0.61, 0.3, 3.04], "O237": [-2.64, -1.47, -1.0], "H185": [0.12, -2.7, 1.93], "O222": [-2.5, -1.61, 1.63], "C11": [2.21, -0.44, 3.05], "Si201": [-3.05, -2.36, 0.31], "Si193": [-2.04, 1.73, -2.89], "C4": [0.14, -2.69, 3.03], "O236": [2.15, -3.45, -0.27], "C2": [1.35, 2.44, 3.05], "Si16": [1.04, 0.78, 3.94], "O241": [-3.5, 0.97, -2.13]}}, "change of HSE06's formation energy in a cell of twice the area, eV": 0.11}, {"charge": "+1", "formation_energy_eV": {"HSE06": 6.01, "HISS": 6.12, "r²SCAN": 6.55}, "in_HSE06": {"net_spin_moment_mu_B": 1, "atoms": [{"atom": "Si197", "bonds_angstrom": {"O235": 1.673, "O255": 1.673, "C1": 1.915}, "bond_angles_degrees": [103.0, 104.1, 104.2], "iao_charge": 1.17, "iao_charge_in_the_clean_stack": 1.64}, {"atom": "Si200", "bonds_angstrom": {"O237": 1.579, "O251": 1.581, "O252": 1.628, "O241": 1.768}, "bond_angles_degrees": [87.2, 105.6, 112.2, 114.4, 115.7, 118.6], "iao_charge": 1.83, "iao_charge_in_the_clean_stack": 1.84}], "distances_across_the_defect_angstrom": {"Si197–Si200": 3.8}, "new_bonds_angstrom": {"Si200–O241": 1.77}, "largest_move_of_a_host_atom_angstrom": {"within 5 Å": 0.98, "beyond": 0.27}, "hirshfeld_spins": {"Si197": 0.65}, "hyperfine_couplings_MHz": [{"atom": "Si197", "isotope": "Si-29", "isotropic": -892.6, "principal_values": [-1025.2, -827.6, -825.1]}, {"atom": "C1", "isotope": "C-13", "isotropic": 68.1, "principal_values": [58.4, 58.8, 87.0]}, {"atom": "O255", "isotope": "O-17", "isotropic": -71.8, "principal_values": [-80.3, -68.2, -66.9]}, {"atom": "O235", "isotope": "O-17", "isotropic": -68.8, "principal_values": [-76.4, -65.7, -64.4]}], "localised_orbitals": [{"eV": -0.33, "spin": "up", "filling": 1.0, "share_on_the_near_atoms": 0.64, "largest_shares": {"Si197": 0.34, "C1": 0.14}}, {"eV": 2.43, "spin": "down", "filling": 0.0, "share_on_the_near_atoms": 0.86, "largest_shares": {"Si197": 0.53, "C1": 0.08}}], "included_correction_for_periodic_images_eV": 0.16, "near_atoms_angstrom": {"Si197": [0.45, 0.58, 1.43], "O252": [-1.17, 0.63, -2.06], "O255": [1.79, -0.39, 1.64], "Si200": [-2.36, 0.1, -1.08], "O251": [-2.46, 0.8, 0.33], "O235": [1.04, 2.13, 1.64], "C1": [-0.59, 0.3, 3.01], "O237": [-2.62, -1.46, -0.99], "H185": [0.14, -2.68, 1.95], "O222": [-2.51, -1.61, 1.64], "C11": [2.21, -0.44, 3.06], "Si201": [-3.05, -2.35, 0.32], "Si193": [-2.05, 1.73, -2.88], "C4": [0.14, -2.69, 3.04], "O236": [2.14, -3.44, -0.27], "Si16": [1.01, 0.78, 3.88], "C2": [1.35, 2.43, 3.05], "O241": [-3.49, 0.97, -2.13]}}, "change of HSE06's formation energy in a cell of twice the area, eV": 0.03}, {"charge": "0", "formation_energy_eV": {"HSE06": 5.3, "HISS": 5.72, "r²SCAN": 5.44}, "in_HSE06": {"net_spin_moment_mu_B": 0, "atoms": [{"atom": "Si197", "bonds_angstrom": {"O255": 1.678, "O235": 1.688, "C1": 1.907, "Si200": 2.425}, "bond_angles_degrees": [100.8, 102.1, 104.1, 106.3, 117.3, 123.4], "iao_charge": 1.14, "iao_charge_in_the_clean_stack": 1.64}, {"atom": "Si200", "bonds_angstrom": {"O251": 1.612, "O252": 1.631, "O237": 1.639, "Si197": 2.425}, "bond_angles_degrees": [89.7, 104.4, 105.0, 110.2, 121.8, 122.6], "iao_charge": 1.44, "iao_charge_in_the_clean_stack": 1.84}], "distances_across_the_defect_angstrom": {"Si197–Si200": 2.43}, "new_bonds_angstrom": {"Si197–Si200": 2.43}, "largest_move_of_a_host_atom_angstrom": {"within 5 Å": 0.36, "beyond": 0.19}, "included_correction_for_periodic_images_eV": 0.0, "near_atoms_angstrom": {"Si200": [-1.26, 0.15, -0.39], "Si197": [0.35, 0.49, 1.39], "O252": [-1.07, 0.83, -1.86], "O255": [1.72, -0.46, 1.6], "O237": [-1.95, -1.31, -0.69], "O251": [-2.37, 0.95, 0.46], "O235": [0.96, 2.05, 1.59], "C1": [-0.61, 0.28, 3.03], "H185": [0.11, -2.68, 1.96], "O222": [-2.4, -1.61, 1.75], "Si201": [-2.81, -2.23, 0.33], "C11": [2.18, -0.45, 3.01], "Si193": [-2.23, 1.69, -2.62], "Si16": [0.99, 0.77, 3.84], "O236": [2.16, -3.41, -0.28], "C2": [1.32, 2.41, 2.99], "C4": [0.13, -2.69, 3.06]}}, "change of HSE06's formation energy in a cell of twice the area, eV": 0.0}], "to_add_to_HSE06's_formation_energies_eV": {"with O from amorphous SiO₂ that is in equilibrium with the element Si": -4.29}, "agreement_of_the_functionals": {"formation_energies_of_one_sign": "3 of 3"}, "run_times": ["r²SCAN relaxation in our DFT code, 12 runs (279 to 280 atoms): 40 to 434 s each on 16 vCPUs (AMD EPYC, Intel Xeon, Intel Xeon 6975P-C).", "search of the defect's forms with the learned potential PET-MAD, 2 runs (279 atoms): 315 to 461 s each on 16 vCPUs (Intel Xeon).", "r²SCAN single point with a search for lower states in our DFT code, 4 runs (279 to 280 atoms): 90 to 412 s each on 16 vCPUs (AMD EPYC, Intel Xeon).", "r²SCAN rough single points on the proposed forms in our DFT code, 2 runs (279 atoms): 50 to 213 s each on 16 vCPUs (Intel Xeon).", "relaxations with a learned potential, and not DFT, 6 runs (279 atoms): 7 to 15 s each on one shared H100.", "HSE06 relaxation in our DFT code, 4 runs (279 to 280 atoms): 263 to 1,212 s each on 16 vCPUs (AMD EPYC, Intel Xeon).", "HSE06 single point with a search for lower states in our DFT code (280 atoms): 31 s on one H200.", "HSE06 single point with a search for lower states in our DFT code, 5 runs (279 atoms): 464 to 1,833 s each on 32 vCPUs (AMD EPYC, Intel Xeon).", "HISS single point with a search for lower states in our DFT code, 3 runs (279 atoms): 530 to 1,994 s each on 32 vCPUs (AMD EPYC, Intel Xeon).", "HISS single point with a search for lower states in our DFT code (280 atoms): 70 s on one H200.", "TASK single point with a search for lower states in our DFT code, 4 runs (279 to 280 atoms): 89 to 617 s each on 16 vCPUs (AMD EPYC, Intel Xeon).", "HSE06 relaxation in our DFT code (560 atoms): 70 s on one H200.", "HSE06 relaxation in our DFT code, 3 runs (559 atoms): 34 to 71 s each on one H100."]}